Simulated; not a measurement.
{"formula": "RhPdAl2", "space_group": "P4/mmm", "property": "optical response and colour of a metal", "method": {"name": "r²SCAN", "program": "dft", "known_error": "In our tests on 21 metals, its reflectance near 633 nm missed the measured one by 4 percentage points in the median, but by 19 to 28 in copper, TiN and AuAl₂, and in an earlier test by 38 in VN."}, "notes": ["The spectrum is that of independent particles, without local fields or spin–orbit coupling. The free electrons' damping isn't calculated, but taken as 0.1 eV. The transitions between bands are smeared by 0.1 eV, and their lifetimes, which would smooth peaks and dips, are left out.", "A reflectance is a flat surface's at normal incidence, and the colour is that of its mirror reflection in daylight. They and ε are means over polarisations. The film is free-standing and has that mean ε, and the sunlight is AM1.5G. The sphere is far smaller than the wavelength, and a value for a range is a mean over photon energy. The dip is the lowest clear local minimum from 390 to 750 nm, and its place is only rough.", "The lowest plasmon is taken as the first energy at which ε₁ rises through zero with an ε₂ under 2, or under 5 if that zero is sharp. The strongest peak of energy loss can lie far higher. Over 8 eV ε₁ often grazes zero, so the plasmon can be many eV wide, and another zero could have counted. Its energy hasn't been tested against measurement."], "values": {"unscreened_plasma_energy_of_free_electrons_eV": 6.62, "least_unscreened_plasma_energy_over_polarisations_eV": 5.07, "polarisation_of_plasmon_and_onset": "across c", "lowest_plasmon_eV": 19.48, "interband_onset_eV": null, "reflectance_percent": {"450 nm": 31, "550 nm": 47, "633 nm": 55, "650 nm": 57}, "permittivity_at_633_nm": {"ε1": -2.7, "ε2": 6.9}, "dip_in_reflectance": {"wavelength_nm": 420, "reflectance_percent": 29}, "interband_ε2": {"0.5 eV": 47, "0.75 eV": 27, "1 eV": 12, "1.25 eV": 5.3, "1.5 eV": 4.1, "2 eV": 6.5, "3 eV": 6.4, "5 eV": 5.1}, "plasmonic_quality_−ε1/ε2_at_633_nm": 0.39, "colour_CIELAB": {"L*": 74, "a*": 1, "b*": 18, "C*": 18}, "sunlight_absorbed_by_an_opaque_piece_percent": 36, "daylight_through_a_10_nm_film_percent": 48, "width_of_hyperbolic_range_eV": 0.0, "absorption_of_a_small_sphere_in_water_um2_per_um3": {"400 to 700 nm": 29, "700 to 1350 nm": 6.7}, "mean_interband_ε2_from_800_to_2500_nm": 17}, "structure": {"cell": {"a": 4.316, "c": 2.947}, "sites": [["Rh", "1a", 0, 0, 0], ["Pd", "1c", 0.5, 0.5, 0], ["Al", "2e", 0, 0.5, 0.5]], "relaxed_in": "r²SCAN", "starting_structure": "a calculated one from the Alexandria database"}, "ground_state": {"method": "r²SCAN", "program": "dft", "energy_above_hull_meV_per_atom": 55, "magnetic_order": "none"}, "notes_on_the_results": {"notes": ["The free electrons' plasma energy is 6.62 eV (7.3 across c and 5.1 along c). The plasmon is given for light polarised across c, where the crystal conducts best. That polarisation's ε₁ first rises through zero at 2.66 eV, but with an ε₂ of 4.7 that is too damped to count as a plasmon. With such a loss a zero counts only if its width is under a fifth of its energy, and this one's width is 0.98 eV. The lowest zero that is sharp, or has little loss, is the plasmon at 19.48 eV.", "Up to 8 eV, the mean ε₂ of the transitions between bands has local peaks of 7.8 at 2.3 eV, 9.8 at 3.8 eV and 8.5 at 6.0 eV. For light polarised across c, the ε₂ of the transitions between bands is already over 1 at 0.3 eV, the lowest energy that is looked at, so no onset is given. A clear window, in which it stays under 1 just above the plasmon, is looked for only where the plasmon lies under 5 eV.", "At 633 nm, by axis, ε is −6.8 + 5.8i across c and 5.5 + 9.2i along c. Depending on the polarisation, it reflects 66% across c and 34% along c, a contrast of 31 points by the unrounded values.", "Between 0.5 and 5 eV, a small sphere of it in water absorbs with its most prominent peak at 4.72 eV, where its cross-section for each volume is 59 μm² per μm³ and ε is 0.15 + 5.5i for the polarisation that absorbs most. The sphere's plasmon needs ε₁ near −3.5 and a small ε₂.", "From 1.62 eV to 2.65 eV, ε₁ is negative for one polarisation and positive for another, and that is the widest of several such stretches. But to count as hyperbolic it has to be larger in size than ε₂ in both, and no such range is 0.05 eV wide. Within that stretch it comes nearest at 1.96 eV, where ε is −6.8 + 5.8i across c and 5.5 + 9.2i along c."]}, "run_times": {"this_property": ["r²SCAN single point with independent-particle optics (4 atoms, 980 k-points, 490-point k-mesh for the optics, 50 bands, k·p interpolation between the k-points): 40 s on 4 vCPUs (Intel Xeon)."]}}